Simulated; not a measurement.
{"formula": "RuP2O7", "space_group": "P-1", "property": "surface energy and band edges", "of": {"face": "(0 1 -1)", "termination": "half a plane of O, with P at 1.50 Å, half a plane of O at 1.75 Å and O at 2.03 Å beneath it as cut"}, "method": {"name": "r²SCAN on a slab, with HSE06 for the band edges that are marked so", "program": "dft"}, "notes": ["The cut isn't flat, but goes round some atoms.", "The cut breaks 4.1 Ru–O (1.99 Å) bonds per nm², for the two new faces together.", "The slab is bare and stoichiometric. A learned potential (PET-OMat) chose its cut and starting positions, from which r²SCAN relaxed it, with its middle held.", "The remaining notes are on the crystal's structure and ground state.", "r²SCAN can choose the wrong magnetic order, or give one to a crystal that really has none."], "caution": "Some of these results are doubtful; see the notes after them.", "structure": {"cell": {"a": 4.809, "b": 6.881, "c": 7.978, "alpha": 91.79, "beta": 92.15, "gamma": 107.31}, "sites": [["Ru", "1a", 0, 0, 0], ["Ru", "1h", 0.5, 0.5, 0.5], ["P", "2i", 0.0387, 0.6478, 0.2692], ["P", "2i", 0.3829, 0.7457, 0.8135], ["O", "2i", 0.116, 0.3308, 0.571], ["O", "2i", 0.13, 0.8409, 0.1734], ["O", "2i", 0.1789, 0.5234, 0.8527], ["O", "2i", 0.1992, 0.8919, 0.8295], ["O", "2i", 0.3088, 0.5796, 0.3034], ["O", "2i", 0.3703, 0.2212, 0.0546], ["O", "2i", 0.4698, 0.7427, 0.6318]], "relaxed_in": "r²SCAN", "starting_structure": "a calculated one from the Open Quantum Materials Database", "slab": {"atoms": 160, "thickness_A": 20.7, "surface_cell": {"a": 9.62, "b": 10.4, "gamma": 103.7}}}, "values": {"surface_energy_J_per_m2": null, "ionisation_energy_eV": null, "electron_affinity_eV": null}, "ground_state": {"method": "r²SCAN", "program": "dft", "energy_above_hull_meV_per_atom": 0, "magnetic_order": "antiferromagnetic"}, "notes_on_the_results": {"notes": ["The slab, or the cell that it's set against, may not have kept the crystal's state of spins and orbitals, since the slab has under a quarter of that cell's gap. So its figures are unreliable, and none is given as a value.", "The remaining notes are on the crystal's structure and ground state.", "Without a U, the gap in r²SCAN of a compound with moments on an open d shell can be several times too narrow.", "The ground state leaves out spin–orbit coupling, which is strong on Ru, and can change or remove the moments, and with them the order and any gap."], "on_the_method": {"known_error": "None applies, since it gives no value."}}, "run_times": {"this_property": ["The learned potential PET-OMat, first guess at the structure, which DFT may not use (40 atoms): 12 s on 4 vCPUs (Intel Xeon).", "The learned potential PET-OMat, screening and relaxations of candidate slabs, 5 runs: from 8 s (at most 96 atoms) to 14 min (at most 200 atoms, 10 faces) on 16 vCPUs, summing to 29 min.", "r²SCAN relaxation in a fixed cell, 10 runs (spin-polarised, cell with vacuum): from 4.7 min (120 atoms, 9 k-points, 8 steps) to 24 min (120 atoms, 20 k-points, 8 steps) on 16 vCPUs, summing to 2.1 h.", "r²SCAN single point, 17 runs (spin-polarised): from 16 s (40 atoms, 72 k-points) to 26 min (120 atoms, 36 k-points, cell with vacuum) on 16 vCPUs, summing to 2.1 h.", "r²SCAN single point with band energies, 6 runs (spin-polarised): from 19 s (40 atoms, 18 k-points, bands at 1 k-point) to 34 min (160 atoms, 36 k-points, bands at 14 k-points, cell with vacuum) on 16 vCPUs, summing to 82 min.", "HSE06 single point with band energies (40 atoms, 18 k-points, bands at 5 k-points, spin-polarised): 2.4 min on 32 vCPUs (Intel Xeon).", "HSE06 single point, 4 runs (spin-polarised, cell with vacuum): from 7.8 min (120 atoms, 4 k-points) to 38 min (120 atoms, 6 k-points) on 16 vCPUs, summing to 77 min.", "Together these used 119 vCPU-hours.", "These runs were for 4 cuts of its faces together."]}}